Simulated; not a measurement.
{"formula": "Cu2Au4Ge", "space_group": "Cmmm", "property": "plasma frequency and Fermi velocity", "method": {"name": "r²SCAN", "program": "The DFT code and BoltzTraP2 26.3.1", "known_error": "In our tests on 28 metals, its plasma frequencies missed the measured ones by 13% in the median and were mostly too high, most of all in the magnets Fe and FeSn, at 1.7 and 2.6 times the measured."}, "notes": ["BoltzTraP2 interpolated the bands from 1991 irreducible k-points. The sums over the Fermi surface are at 300 K, without spin–orbit coupling. The plasma frequency is Drude's, unscreened. All electrons are taken to have one mean free path λ, which isn't calculated. Correlations that make electrons heavier are left out."], "structure": {"cell": {"a": 7.376, "b": 7.49, "c": 4.179}, "sites": [["Cu", "4g", 0.3124, 0, 0], ["Au", "4f", 0.25, 0.25, 0.5], ["Au", "4i", 0, 0.1823, 0], ["Ge", "2c", 0.5, 0, 0.5]], "relaxed_in": "r²SCAN", "starting_structure": "a calculated one from the Alexandria database"}, "values": {"plasma_frequency_eV": 5.76, "rms_fermi_velocity_1e5_m_per_s": 8.14, "resistivity_times_mean_free_path_1e-16_ohm_m2": 12.7, "lowest_plasma_frequency_eV": 4.7, "highest_plasma_frequency_eV": 6.31, "resistivity_times_mean_free_path_along_best_axis_1e-16_ohm_m2": 10.2, "resistivity_times_mean_free_path_along_worst_axis_1e-16_ohm_m2": 18.9}, "ground_state": {"method": "r²SCAN", "program": "dft", "energy_above_hull_meV_per_atom": 95, "magnetic_order": "none"}, "notes_on_the_results": {"notes": ["The plasma frequency is 6.31 eV along c, 6.11 along a and 4.70 along b, with a root mean square of 5.76. On their own k-mesh, these sums have 0.32 states per eV and atom at the Fermi level.", "The resistivity times λ is 10.2 × 10⁻¹⁶ Ω m² along c, 11.8 along a and 18.9 along b, with a harmonic mean of 12.7."]}, "run_times": {"this_property": ["r²SCAN single point with band energies (7 atoms, 384 k-points, bands at 124 k-points): 14 s on 4 vCPUs (AMD EPYC).", "r²SCAN single point with band energies, 7 runs (7 atoms, 384 k-points): from 8 s (bands at 300 k-points) to 25 s (bands at 320 k-points) on 16 vCPUs, summing to 98 s.", "BoltzTraP2, band interpolation and Boltzmann transport, 4 runs (7 atoms, 5 bands): from 11 s (728 irreducible k-points) to 31 s (1,991 irreducible k-points) on 4 vCPUs (AMD EPYC), summing to 67 s.", "Together these used 32 vCPU-minutes."]}}